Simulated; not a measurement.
{"formula": "BaYCuSe3", "space_group": "Cmcm", "property": "point defect", "of": {"defect": "Se vacancy", "site": ["Se", "8f", 0, 0.3648, 0.5616]}, "method": {"name": "HSE06 supercell at one k-point, with the atoms held where r²SCAN+rVV10 left them after a search in PBEsol, and corrected for its size", "program": "VASP 6.6.1, with our DFT code for the band gap and the permittivities, and pydefect 0.10.1 for the correction", "known_error": "Seven anion vacancies' levels were 0.5 eV from measured ones on average."}, "notes": ["Charges from +2 to 0 were calculated, in a supercell of 60 atoms whose images lie 10.6 Å apart. There, at one mean-value k-point, away from Γ, VASP relaxed seven defect structures with PBEsol, and then, with r²SCAN+rVV10, the best at each charge that the defect held. A relaxation stops, often at its first step in the second functional, once it is predicted to gain under 4 meV more in the first or 8 meV in the second, and that gain is counted. One that runs out of steps may have up to 50 meV left. The size correction (after Kumagai and Oba) uses a static permittivity of 12.4 to 15.9 by axis. Of two sites it is on the one that is lowest at a charge of +2, by 0.38 eV in PBEsol. Its other charges were started only there, and on another site its levels may differ.", "The remaining notes are on the crystal's structure and ground state.", "r²SCAN+rVV10 puts Cu's and Ag's filled d levels too high, so such a compound's gap is typically 0.6 to 1.1 eV too narrow, and can close."], "caution": "Some of these results are doubtful; see the notes after them.", "values": {"host_band_gap_eV": 1.78, "stable_charges": [2, 1, 0], "further_charges_may_be_stable": true, "transition_levels": [{"charges": "+2/+1", "above_valence_band_eV": 1.0, "below_conduction_band_eV": 0.78}, {"charges": "+1/0", "above_valence_band_eV": 1.28, "below_conduction_band_eV": 0.5}]}, "structure": {"cell": {"a": 4.148, "b": 13.908, "c": 10.591}, "sites": [["Ba", "4c", 0, 0.2538, 0.25], ["Y", "4a", 0, 0, 0], ["Cu", "4c", 0, 0.533, 0.25], ["Se", "4c", 0, 0.9321, 0.25], ["Se", "8f", 0, 0.3648, 0.5616]], "relaxed_in": "r²SCAN+rVV10", "starting_structure": "a calculated one from the Materials Project"}, "ground_state": {"method": "r²SCAN+rVV10", "program": "our DFT code", "energy_above_hull_meV_per_atom": 0, "magnetic_order": "none"}, "notes_on_the_results": {"notes": ["VASP then ran HSE06 on three of the defect's structures and on the perfect cell, with the atoms held. Those are the states that were stable in r²SCAN or might become so, and the hybrid hasn't tested any other charge. The valence-band top is the perfect cell's highest level, moved by r²SCAN's step from its k-point to the true top, and the gap of 1.8 eV is HSE06's by our DFT code.", "As the Fermi level rises through the gap, the defect's charge goes from +2 to +1, then 0. (+2/+1) lies 1.00 eV above the valence-band top and 0.78 eV below the conduction-band bottom. (+1/0) lies 1.28 eV above the valence-band top and 0.50 eV below the conduction-band bottom. No negative state was found to be stable in the gap.", "Counting from the valence-band top, the study from r²SCAN+rVV10's energies, in the same gap, has (+2/+1) at 0.91 eV; (+1/0) at 1.15 eV.", "At a charge of +2, its nearest Cu (at first 2.45 Å away) moves about 0.55 Å outwards, and its 2 nearest Y (at first 2.87 Å away) move about 0.3 Å outwards. At a charge of +1, with one unpaired electron and 58% of the atoms' spin on two Y and one Cu, its nearest Cu (at first 2.45 Å away) moves by under 0.05 Å on average, and its 2 nearest Y (at first 2.87 Å away) move about 0.1 Å outwards. At a charge of 0, its nearest Cu (at first 2.45 Å away) moves about 0.6 Å inwards, and its 2 nearest Y (at first 2.87 Å away) move by under 0.05 Å on average.", "No run was made at a negative charge, since the search stops where PBEsol shows no level of the defect's own for more electrons, so such a state isn't ruled out."]}, "run_times": {"this_property": ["Our DFT code, r²SCAN single point, 2 runs (12 atoms): 16 s (144 k-points) and 19 s (48 k-points) on 4 vCPUs (AMD EPYC).", "Our DFT code, r²SCAN single point with band energies, 2 runs (12 atoms, 48 k-points): 17 s (bands at 8 k-points) and 29 s (bands at 52 k-points) on 4 vCPUs (AMD EPYC).", "Our DFT code, HSE06 single point with band energies (12 atoms, 81 k-points, bands at 2 k-points): 4.0 min on 16 vCPUs (AMD EPYC).", "Our DFT code, r²SCAN single point with band energies (12 atoms, 96 k-points, bands at 4 k-points): 18 s on 4 vCPUs (AMD EPYC).", "Our DFT code, r²SCAN DFPT Γ-point phonons, permittivity and Born charges with their ground state (12 atoms, 96 k-points, further k-points of its own for the field's response): 79 s on 16 vCPUs (AMD EPYC).", "pydefect, finite-size charge corrections, 9 runs: 2 to 3 s each on 4 vCPUs (AMD EPYC), summing to 21 s.", "Its runs, timed or not, include those on the perfect crystal, and the semilocal search for the defect's structures."]}}